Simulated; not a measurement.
{"formula": "PbMnPuO6", "space_group": "P-31c", "property": "magnetic ground state among collinear orders", "method": {"name": "r²SCAN", "program": "dft", "known_error": "On compounds of Ce, Yb and the actinides in our tests, it told rightly whether a magnet has a net moment or is an antiferromagnet in 29 of 41, and gave moments to 30 of 43 that have no magnetic order."}, "notes": ["The moments are spins alone, and a site's is that within a sphere whose radius is about 0.4 of its atom's shortest bond.", "The values with spin–orbit coupling rest on a further run, with no atom moved and the spins started along c. All the others leave it out. A small change in an actinide's spin doesn't show that the coupling matters little.", "A partly filled 5f shell has several states in r²SCAN, and a calculation can end in one that is up to 0.1 eV per atom above the lowest, with another gap and another ranking of the magnetic orders.", "The moments on plutonium are the spins alone, without the orbital moment, which opposes the spin and is usually as large or larger. The real moments on plutonium, and their order, may be quite different, or they may vanish.", "r²SCAN puts the filled 5f levels of plutonium too high and the empty ones too low, so the real gap may be much wider than r²SCAN's, as it was by 1.5 to 2 eV in our tests of three dioxides."], "caution": "Some of these results are doubtful; see the notes after them.", "values": {"magnetic_order": "ferromagnetic", "kind_of_order_is_decided_in_this_method": false, "net_moment_μB_per_formula_unit": 5.0, "magnetisation_T": 0.45, "site_moments_μB": {"Mn": 2.44, "Pu": 2.14, "O": [-0.03, -0.07, -0.1]}, "with_spin_orbit": {"sizes_of_spin_moments_μB": {"Mn": 2.44, "Pu": 1.95}, "net_spin_moment_μB_per_formula_unit": 4.88}, "without_it_on_the_same_k_points": {"sizes_of_spin_moments_μB": {"Mn": 2.44, "Pu": 2.14}, "net_spin_moment_μB_per_formula_unit": 5.0}, "list_of_orders_from_another_structure_or_filling": [{"order": "parallel spins", "energy_meV_per_magnetic_atom": 0}, {"order": "spins opposed in none of the Mn–Pu pairs at 3.05 Å and all at 5.31 Å", "energy_meV_per_magnetic_atom": 0.2}, {"order": "spins opposed in 1/3 of the Mn–Pu pairs at 3.05 Å and half at 5.31 Å", "energy_meV_per_magnetic_atom": 16.1}, {"order": "spins opposed in 1/3 of the Mn–Pu pairs at 3.05 Å and none at 5.31 Å", "energy_meV_per_magnetic_atom": 21}, {"order": "spins opposed in all of the Mn–Pu pairs at 3.05 Å and none at 5.31 Å", "energy_meV_per_magnetic_atom": 53}, {"order": "Mn opposed to Pu (spins opposed in all of the Mn–Pu pairs at 3.05 Å and all at 5.31 Å)", "energy_meV_per_magnetic_atom": 54}]}, "structure": {"cell": {"a": 5.287, "c": 10.624}, "sites": [["Pb", "2b", 0, 0, 0], ["Mn", "2c", "1/3", "2/3", 0.25], ["Pu", "2d", "2/3", "1/3", 0.25], ["O", "12i", 0.0226, 0.3826, 0.1494]], "relaxed_in": "r²SCAN", "starting_structure": "a calculated one from the Alexandria database"}, "ground_state": {"method": "r²SCAN", "program": "dft", "energy_above_hull_meV_per_atom": 92}, "notes_on_the_results": {"notes": ["By their coarse meshes of k-points, the list's energies can be several meV off.", "The runs in the list of orders had another structure, spin state or filling of the orbitals than the ground state, so their energies don't measure the coupling of its spins.", "The magnetic order is undecided, since the lowest states are too close to rank with confidence. One of them has opposed spins and no net moment, and the values are for another.", "This is the lowest state found from 32 collinear starts. The list's distances and energies, per Mn or Pu atom, are from rougher runs with fewer k-points, on one structure close to the final one. With the two compared states relaxed and with the full k-points, the best other state lies 0.2 meV per Mn or Pu atom higher. The gap depends on the order: in r²SCAN and on the same k-points, another state, with opposed spins and no net moment, has a gap that is 0.09 eV wider. The list leaves out further states, from +29 up.", "Parallel spins gain 113 meV per Mn or Pu atom on leaving the crystal's symmetry, under which the electrons share a degenerate level's orbitals equally. That comes from filling some of those orbitals rather than others, together with the distortion, and mostly from the filling if the atoms hardly move.", "A distortion to a lower symmetry strains the crystal by up to 0.5% and shifts atoms by up to 0.05 Å, which is averaged out in the structure that is given. Before that averaging, Mn has 6 O (2 at 1.86, 2 at 1.90 and 2 at 1.96 Å); Pu has 6 O (2 at 2.01, 2 at 2.07 and 2 at 2.11 Å)."]}}